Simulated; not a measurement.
{"formula": "Sr4CaTe5", "space_group": "I4/mmm", "property": "surface energy and band edges", "of": {"face": "(1 1 2)", "termination": "SrTe, with SrTe at 0.66 Å and CaTe at 1.29 Å beneath it as cut"}, "method": {"name": "r²SCAN+rVV10 on a slab, with HSE06 for the band edges that are marked so", "program": "dft", "known_error": "In our tests on ten faces, ionisation energies were on average 0.4 eV off in HSE06 and 0.8 in r²SCAN, and up to 1.1 and 1.7 too low (MgO), and seven faces' affinities 0.3 and 0.4 eV off on average, and up to 0.9 and 1.2; the surface energy is untested."}, "notes": ["The cut breaks 9.0 Sr–Te (3.31 to 3.34 Å) and 1.8 Ca–Te (3.31 Å) bonds per nm², for the two new faces together.", "The slab is bare and stoichiometric. A learned potential (PET-OMat) chose its cut and starting positions, from which r²SCAN+rVV10 relaxed it, with its middle held. A reconstruction may have been missed.", "The remaining notes are on the crystal's structure and ground state.", "The gap in r²SCAN+rVV10 is typically 20 to 30% too narrow, by our tests.", "With spin–orbit coupling a gap in r²SCAN+rVV10 is usually too narrow, so it needn't be nearer the real one than the gap without."], "values": {"surface_energy_J_per_m2": 0.52, "ionisation_energy_eV": 4.68, "electron_affinity_eV": 2.65, "ionisation_energy_hse06_eV": 4.87, "electron_affinity_hse06_eV": 2.48, "gap_at_face_eV": 2.03, "tensile_surface_stress_averaged_over_directions_N_per_m": 0.4, "outer_atoms_move_out_from_slab_middle_A": {"Sr": -0.06, "Te": 0.14}}, "structure": {"cell": {"a": 4.676, "c": 33.005}, "sites": [["Sr", "4e", 0, 0, 0.199], ["Sr", "4e", 0, 0, 0.4011], ["Ca", "2a", 0, 0, 0], ["Te", "2b", 0, 0, 0.5], ["Te", "4e", 0, 0, 0.0974], ["Te", "4e", 0, 0, 0.3002]], "relaxed_in": "r²SCAN+rVV10", "starting_structure": "a calculated one from the Alexandria database", "slab": {"atoms": 60, "thickness_A": 19.5, "surface_cell": {"a": 6.61, "b": 16.83, "gamma": 90.0}}}, "ground_state": {"method": "r²SCAN+rVV10", "program": "dft", "energy_above_hull_meV_per_atom": 10, "magnetic_order": "none"}, "notes_on_the_results": {"notes": ["The values leave out spin–orbit coupling, which takes the crystal's gap from 2.03 to 1.76 eV, and can move both band edges.", "Another cut of this face gives 0.53 J/m²."]}, "run_times": {"this_property": ["The learned potential PET-OMat, first guess at the structure, which DFT may not use (10 atoms): 11 s on 4 vCPUs (AMD EPYC).", "The learned potential PET-OMat, screening and relaxations of candidate slabs, 3 runs (at most 128 atoms): from 25 s (1 face) to 4.0 min (14 faces) on 16 vCPUs (AMD EPYC), summing to 5.7 min.", "r²SCAN+rVV10 relaxation in a fixed cell (10 atoms, 16 k-points, cell with vacuum, 4 steps): 22 s on 4 vCPUs (AMD EPYC).", "r²SCAN+rVV10 relaxation in a fixed cell, 7 runs (cell with vacuum): from 6 s (20 atoms, 16 k-points, 2 steps) to 2.0 min (120 atoms, 3 k-points, 4 steps) on 16 vCPUs (AMD EPYC), summing to 6.1 min.", "r²SCAN+rVV10 single point, 8 runs: from 8 s (10 atoms, 25 k-points, cell with vacuum) to 38 s (40 atoms, 2 k-points, cell with vacuum) on 4 vCPUs (AMD EPYC), summing to 2.3 min.", "r²SCAN+rVV10 single point, 8 runs (cell with vacuum): from 17 s (40 atoms, 2 k-points) to 2.7 min (120 atoms, 4 k-points) on 16 vCPUs, summing to 8.5 min.", "r²SCAN+rVV10 single point with band energies, 4 runs (cell with vacuum): from 15 s (20 atoms, 25 k-points, bands at 17 k-points) to 8.2 min (120 atoms, 4 k-points, bands at 10 k-points) on 16 vCPUs (AMD EPYC), summing to 14 min.", "r²SCAN+rVV10 single point with band energies (10 atoms, 25 k-points, bands at 1 k-point): 9 s on 4 vCPUs (AMD EPYC).", "HSE06 single point with band energies (10 atoms, 25 k-points, bands at 3 k-points): 15 s on 16 vCPUs (AMD EPYC).", "HSE06 single point, 4 runs (cell with vacuum): from 6 s (10 atoms, 9 k-points) to 8.3 min (80 atoms, 2 k-points) on 16 vCPUs, summing to 10 min.", "Together these used 12 vCPU-hours.", "These runs were for 4 cuts of its faces together."]}}